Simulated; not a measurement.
{"formula": "Li3MnU2Se6", "space_group": "C2/m", "property": "electric field gradients and quadrupole couplings", "method": {"name": "r²SCAN", "program": "dft", "known_error": "In our tests on 74 crystals, none a known magnet or with a U, 83 quadrupole couplings lay typically 10% from the measured ones, but small ones can be far off, and in four salts with nearly degenerate d orbitals Fe's Mössbauer splittings were mostly 1.6 to 3 times too large."}, "notes": ["The gradients are for atoms at rest. Vzz is the tensor's principal value of largest size. A coupling is the size of eQVzz/h, for the isotope's tabulated quadrupole moment Q (Stone, IAEA, INDC(NDS)-0833, 2021). A site's number counts its element's sites in the structure's order.", "Spin–orbit coupling is left out, which can move the gradients at and beside U. In our tests it moved some heavy elements' by next to nothing, and Bi's in Bi₂Se₃ by over half.", "The gradients are those of the magnetic state, whose order, uneven filling of the orbitals or slight distortion can give a site a gradient or an asymmetry that the structure's symmetry forbids. Where it makes a site's atoms differ, the largest is given. An NQR line leaves out the hyperfine field of that order, which would split it.", "The remaining notes are on the crystal's structure and ground state.", "A partly filled 5f shell has several states in r²SCAN, and a calculation can end in one that is up to 0.1 eV per atom above the lowest, with another gap and another ranking of the magnetic orders.", "The ground state's moments on uranium are the spins alone, without the orbital moments that spin–orbit coupling brings. The real moments on uranium, and their order, may be quite different, or they may vanish.", "r²SCAN puts the filled 5f levels of uranium too high and the empty ones too low, which can close a gap.", "The ground state's band edges weren't searched for again with spin–orbit coupling, so its gap with that may be too wide. The ground state's two gaps alone don't show whether spin–orbit coupling has inverted the bands.", "Without a U, r²SCAN can turn an insulating sulfide or selenide with moments into a metal, as r²SCAN did GaV₄S₈ in our tests, though most such metals had no gap in HSE06 either.", "r²SCAN can give a metal moments that are too large, or that the real one lacks, and can choose the wrong order."], "caution": "Some of these results are doubtful; see the notes after them.", "structure": {"cell": {"a": 7.044, "b": 12.037, "c": 6.908, "beta": 110.03}, "sites": [["Li", "2a", 0, 0, 0], ["Li", "4g", 0, 0.3359, 0], ["Mn", "2d", 0, 0.5, 0.5], ["U", "4h", 0, 0.1683, 0.5], ["Se", "4i", 0.2598, 0, 0.7473], ["Se", "8j", 0.2456, 0.3383, 0.7532]], "relaxed_in": "r²SCAN", "starting_structure": "a calculated one from the Alexandria database"}, "values": {"sites": {"Li1": {"Vzz_1e21_V_per_m2": 0.03}, "Li2": {"Vzz_1e21_V_per_m2": -0.01}, "Mn": {"Vzz_1e21_V_per_m2": 0.26, "asymmetry": 0.22, "Vzz_axis": "at 50° to its shortest bond (to Se)", "isotope": "55Mn", "quadrupole_coupling_size_MHz": 2.09, "highest_NQR_line_MHz": 0.622}, "U": {"Vzz_1e21_V_per_m2": null}, "Se1": {"Vzz_1e21_V_per_m2": 5.15, "asymmetry": 0.05}, "Se2": {"Vzz_1e21_V_per_m2": 6.15, "asymmetry": 0.37}}}, "ground_state": {"method": "r²SCAN", "program": "dft", "energy_above_hull_meV_per_atom": 12, "magnetic_order": "antiferromagnetic"}, "notes_on_the_results": {"notes": ["In 10²¹ V/m², Vzz comes out as −3.56 (asymmetry 0.05) at U. That isn't given as a value, since the f shell may be partly filled, and this calculation can't be relied on for which of its orbitals are filled.", "By Löwdin's projections, Mn's d orbitals hold 5.34 electrons, and dxy + dx²−y² − (dxz + dyz)/2 − dz² is +0.02, with z along the axis of Vzz. These counts move charge from anions to cations, so they compare only between sites with like neighbours, and to about 0.03 electron. A positive imbalance makes Vzz more positive, but uneven p orbitals, which aren't counted, often outweigh it.", "At Li1, Li2, Se1 and Se2, a coarser mesh of k-points may change the gradient by up to a quarter, or by 0.04 × 10²¹ V/m² where it is small.", "At Li1 the asymmetry comes out as 0.04, and 7Li's coupling and highest NQR line as 0.031 and 0.016 MHz. Only Vzz is given as a value, and it shows only that the gradient is near zero, since in a metal so small a one may be mostly the k-mesh's noise.", "At Li2 the asymmetry comes out as 0.31, and 7Li's coupling and highest NQR line as 0.0088 and 0.0045 MHz. Only Vzz is given as a value, and it shows only that the gradient is near zero, since in a metal so small a one may be mostly the k-mesh's noise."]}, "run_times": {"this_property": ["r²SCAN single point with electric field gradients (24 atoms, 384 k-points, spin-polarised): 14 min on 32 vCPUs (Intel Xeon).", "r²SCAN single point with electric field gradients (24 atoms, 168 k-points, spin-polarised): 19 min on 16 vCPUs (Intel Xeon).", "r²SCAN single point (24 atoms, 160 k-points, spin-polarised): 7.5 min on 16 vCPUs (Intel Xeon).", "Together these used 14 vCPU-hours."]}}